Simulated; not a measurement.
{"formula": "Zr4GeC2Bi", "space_group": "P-6m2", "property": "electric field gradients and quadrupole couplings", "method": {"name": "r²SCAN", "program": "dft", "known_error": "In our tests on 74 crystals, 83 quadrupole couplings of various elements lay typically 10% from the measured ones, and within 25% four times in five, though small ones can be far off."}, "notes": ["The gradients are for atoms at rest. Vzz is the tensor's principal value of largest size. A coupling is the size of eQVzz/h, for the isotope's tabulated quadrupole moment Q (Stone, IAEA, INDC(NDS)-0833, 2021, and for Bi arXiv:2503.19488). A site's number counts its element's sites in the structure's order. The gradients are calculated with harder PAW data than usual, which can change the gradients at elements other than Bi by about a tenth.", "Spin–orbit coupling is left out, which can move the gradients at and beside Bi. In our tests it moved some heavy elements' by next to nothing, and Bi's in Bi₂Se₃ by over half.", "At Zr1, Zr2, Ge and C, a coarser mesh of k-points may change the gradient by up to a quarter, or by 0.04 × 10²¹ V/m² where it is small."], "structure": {"cell": {"a": 3.403, "c": 14.095}, "sites": [["Zr", "2g", 0, 0, 0.3263], ["Zr", "2h", "1/3", "2/3", 0.1506], ["Ge", "1a", 0, 0, 0], ["C", "2i", "2/3", "1/3", 0.2395], ["Bi", "1d", "1/3", "2/3", 0.5]], "relaxed_in": "r²SCAN", "starting_structure": "a calculated one from the Open Quantum Materials Database"}, "values": {"sites": {"Zr1": {"Vzz_1e21_V_per_m2": 3.86, "asymmetry": 0.0, "isotope": "91Zr", "quadrupole_coupling_size_MHz": 16.4, "highest_NQR_line_MHz": 4.93}, "Zr2": {"Vzz_1e21_V_per_m2": 1.03, "asymmetry": 0.0, "isotope": "91Zr", "quadrupole_coupling_size_MHz": 4.37, "highest_NQR_line_MHz": 1.31}, "Ge": {"Vzz_1e21_V_per_m2": -21.1, "asymmetry": 0.0, "isotope": "73Ge", "quadrupole_coupling_size_MHz": 100, "highest_NQR_line_MHz": 16.7}, "C": {"Vzz_1e21_V_per_m2": 0.15, "asymmetry": 0.0}, "Bi": {"Vzz_1e21_V_per_m2": -56.3, "asymmetry": 0.0, "Vzz_axis": "along c", "isotope": "209Bi", "quadrupole_coupling_size_MHz": 574, "highest_NQR_line_MHz": 95.7}}}, "ground_state": {"method": "r²SCAN", "program": "dft", "energy_above_hull_meV_per_atom": 72, "magnetic_order": "none"}, "notes_on_the_results": {"notes": ["By Löwdin's projections, Bi's p orbital along the axis of Vzz holds 1.34 electrons, and the two across it 1.08 each on average. These counts move charge from anions to cations, so they compare only between sites with like neighbours, and to about 0.03 electron. In our tests such counts followed large changes of a gradient, but not always those of about 10%."]}, "run_times": {"this_property": ["r²SCAN single point with electric field gradients (8 atoms, 3,456 k-points, 800 eV cutoff): 48 s on 16 vCPUs (AMD EPYC).", "r²SCAN single point with electric field gradients (8 atoms, 1,805 k-points, 800 eV cutoff): 69 s on 4 vCPUs (AMD EPYC).", "r²SCAN single point (8 atoms, 900 k-points): 20 s on 4 vCPUs (AMD EPYC).", "Together these used 19 vCPU-minutes."]}}